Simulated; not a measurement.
{"formula": "P2O5", "space_group": "Pnma", "property": "point defect", "of": {"defect": "interstitial Cu"}, "method": {"name": "r²SCAN+rVV10 supercell at one k-point, searched from several starting structures in PBEsol, corrected for its size, and set against HSE06's band edges", "program": "VASP 6.6.1, with our DFT code for the band edges and the permittivity, and pydefect 0.10.1 for the correction"}, "notes": ["Charges from +3 to −3 were calculated, in a supercell of 112 atoms whose images lie 11.5 Å apart. There, at one mean-value k-point, away from Γ, VASP relaxed 21 defect structures with PBEsol, and then, with r²SCAN+rVV10, the best at each charge that the defect held. A relaxation stops, often at its first step in the second functional, once it is predicted to gain under 4 meV more in the first or 8 meV in the second, and that gain is counted. One that runs out of steps may have up to 50 meV left. The size correction (after Kumagai and Oba) uses a static permittivity of 4.0 to 7.3 by axis.", "A charge more negative than −1 would be unusual for this defect, and isn't counted. Its last electrons may be trapped on the host's atoms beside it. Whether a charge more negative than −1 is stable isn't known, since that turns on an energy that this method can't give.", "The remaining notes are on the crystal's structure and ground state.", "The gap in r²SCAN+rVV10 is typically 20 to 30% too narrow, by our tests."], "caution": "Some of these results are doubtful; see the notes after them.", "structure": {"cell": {"a": 9.1, "b": 4.899, "c": 7.108}, "sites": [["P", "4c", 0.0943, 0.25, 0.1581], ["P", "4c", 0.2619, 0.25, 0.7972], ["O", "4c", 0.1425, 0.25, 0.6635], ["O", "4c", 0.2257, 0.25, 0.0146], ["O", "4c", 0.4443, 0.25, 0.4133], ["O", "8d", 0.1299, 0.0017, 0.2905]], "relaxed_in": "r²SCAN+rVV10", "starting_structure": "a measured one from the Crystallography Open Database"}, "values": {"host_band_gap_eV": 7.43, "stable_charges": [2, 1, -1], "further_charges_may_be_stable": true, "transition_levels": [{"charges": "+2/+1", "above_valence_band_eV": 1.89, "below_conduction_band_eV": 5.54}, {"charges": "+1/-1", "above_valence_band_eV": 4.93, "below_conduction_band_eV": 2.51}], "formation_energy_with_fermi_level_at_valence_band_top_eV": {"+3": -3.32, "+2": -3.82, "+1": -1.93, "0": 3.6, "-1": 7.92}, "formation_energy_with_fermi_level_in_mid_gap_eV": 1.79, "growth_for_these_energies": {"favours_the_defect": "most", "chemical_potentials_from_elements_at_0_K_eV": {"Cu": -0.02}, "in_equilibrium_with": ["solid Cu₂P from Alexandria", "solid CuP₂O₆ from the Materials Project"]}, "unpaired_electrons": {"+2": 1, "+1": 0, "-1": 0}}, "ground_state": {"method": "r²SCAN+rVV10", "program": "our DFT code", "energy_above_hull_meV_per_atom": 0, "magnetic_order": "none"}, "notes_on_the_results": {"notes": ["Aligned by the mean electrostatic potential, HSE06's valence-band top lies 0.85 eV below r²SCAN+rVV10's, and its conduction-band bottom 0.47 eV above r²SCAN+rVV10's, whose gap is 6.11 eV with the supercell's settings. Unless it is said below, a deep level stays put while those edges move, so its depth changes by that edge's shift.", "The level (+1/−1) takes more than one electron at once (negative U), and there the charge 0 lies 0.60 eV higher.", "At a charge of +1, it has 4 O at 1.99 to 2.13 Å. At a charge of +2, with one unpaired electron and 71% of the atoms' spin on one Cu, it has 4 O at 1.93 to 1.98 Å. At a charge of −1, it has 3 O at 2.04 to 2.23 Å and 1 P at 2.29 Å, and one O atom has moved 1.0 Å away from it. At a charge of −3, it has 1 O at 1.93 Å and 2 P at 2.08 to 2.19 Å, and 3 O atoms have moved 0.9 to 1.2 Å away from it.", "At a charge of +3 it or the atoms near it can rearrange, but the best such structure that was found misses being stable by 0.50 eV where it comes nearest: it has 4 O at 1.81 to 2.00 Å, and one P atom has moved 1.0 Å away from it.", "From its element at 0 K, whatever else that would form, it costs 0.02 eV less.", "The following capture's numbers are only for information, and aren't settled, since the energy of one of its two charges isn't. At a charge of −3 the defect can capture a hole from the valence-band top, which frees 5.34 eV. The atoms then move, by 3.7 amu^½ Å in mass-weighted distance, and give 1.13 eV to phonons, so the emission peaks at 4.21 eV. Of that relaxation, 0.28 eV is the correction for the cell's size, mostly for the ions' polarisation beyond it. The motion and its forces are only those within the cell. By the forces that set off that motion, the phonons' mean energy is 83 meV, and so the Huang–Rhys factor is 14. That makes the band 0.72 eV wide at half its height in the cold, and 0.75 eV at 300 K. The two states' parabolas cross 3.9 eV up, which is the classical barrier to capture without light. Any error in HSE06's gap passes into these energies. This capture is at the level (−2/−3), 5.34 eV above the valence-band top and 2.09 eV below the conduction-band bottom. That isn't among the levels above, since the state at a charge of −2 misses being stable by 0.37 eV where it comes nearest. In that state, with one unpaired electron and 56% of the atoms' spin on one Cu and one P, it has 2 O at 1.91 to 2.01 Å and 2 P at 2.12 to 2.30 Å, and one O atom has moved 1.2 Å away from it.", "At a charge of +1 at least one starting structure didn't settle, or rearranged the whole cell, and is left out. Where Cu has a partly filled d or f shell, its levels are less sure, since r²SCAN misplaces such a shell.", "These numbers aren't settled, and are only for information. With the Fermi level at the valence-band top, the formation energy came out at 14.00 eV at a charge of −2 and 19.34 eV at −3. Counted from the valence-band top, the runs put the level (−1/−3) at 5.71 eV.", "O₂ is taken as no richer than at 1000 K and 1 bar, and all else is at 0 K. With the Fermi level less than 1.93 eV above the valence-band top its energy is below zero, so it would form until it had pushed the Fermi level back.", "The size correction reaches 2.9 eV, so the energy at a charge of +3 and +2 is less sure. Each charge's spin was chosen at a k-point that splits degenerate levels, and in PBEsol unless another came close there, so a higher one may be the true one. Only its likeliest places were calculated, so a lower one may have been missed. Only the nearest neighbours are listed, so longer bonds may be left out. HSE06 often makes so wide a gap too narrow, by a few tenths of an eV or, in the widest, by over 2 eV, so levels may lie further from one edge or both than is given, and one just inside the true gap may be missed. The edges' error also passes into the formation energies of charged states, and of those with a shallow or localised carrier."], "on_the_method": {"known_error": "This sort of defect wasn't checked systematically, but donors' levels deeper than 0.1 eV were 0.4 eV from measured ones on average, and anion vacancies' 0.6 eV; formation energies were 0.5 eV off for Schottky and Frenkel pairs, nearly all in halides, and a like calculation of neutral oxygen vacancies was 0.8 eV off."}}, "run_times": {"this_property": ["Our DFT code, r²SCAN single point, 2 runs (28 atoms): 11 s (36 k-points) and 23 s (120 k-points) on 4 vCPUs (Intel Xeon 6975P-C).", "Our DFT code, r²SCAN single point with band energies, 3 runs (28 atoms): from 11 s (72 k-points, bands at 4 k-points) to 34 s (36 k-points, bands at 65 k-points) on 4 vCPUs, summing to 62 s.", "Our DFT code, HSE06 single point with band energies (28 atoms, 16 k-points, bands at 2 k-points): 65 s on 16 vCPUs (AMD EPYC).", "Our DFT code, r²SCAN DFPT Γ-point phonons, permittivity and Born charges with their ground state (28 atoms, 36 k-points, further k-points of its own for the field's response): 40 s on 16 vCPUs (AMD EPYC).", "pydefect, finite-size charge corrections, 27 runs: 2 to 4 s each on 4 vCPUs (AMD EPYC), summing to 75 s.", "Its runs, timed or not, include those on the perfect crystal, and any on an element, but not those behind its hull of competing phases."]}}